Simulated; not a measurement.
{"film": "amorphous TeO₂", "guest": "K", "charge": "0", "method": "Plane-wave PAW DFT in our DFT code, at Γ, in fixed periodic cells with one added atom of the guest. Many starts were proposed by a learned potential, and r²SCAN found every structure here, with a cutoff of 330 eV, coarse grids and a held total spin. Energies are single points at those structures, with a free spin and the program's search for lower electronic states, in r²SCAN, r²SCAN+rVV10 and PBEsol at 570 eV, and in HSE06 and DD-PBE0 at 510 eV. (The cutoffs are smooth, and the program's warnings quote their upper ends, 10% higher.) Another method may prefer another site, spin or path than r²SCAN's. DD-PBE0 is PBE0 with 1/ε∞ of exact exchange, here 0.22. A full shell with a wide gap was tested for a magnetic state only in r²SCAN. There is no spin–orbit coupling, and no thermal or zero-point term. A cell's highest filled and lowest empty Kohn–Sham levels are given where they lie at the guest, shifted for its images, which can put them outside the gap.", "cells": "The film is modelled by 6 periodic cells, with no surface, which were chosen from 8 for a low energy and a wide gap. First the learned potential PET-MAD-S 1.6 quenched them from the melt at a median rate of about 50 K/ps, with springs to keep hot anions from pairing. r²SCAN, in an earlier build of our DFT code, then aged each by keeping whichever of over 100 local disturbances lowered it, and r²SCAN+rVV10 relaxed it to zero stress. This record uses 2 of them.", "check_against_measurements": "This film and charge haven't been checked. In the method's main check, which it missed, singly charged ions' barriers in SiO₂ and As₂Se₃ were about a quarter too low. Six looser comparisons were from 56% too low to 31% too high, and four disputed or doubtful measurements were missed by factors of 2 to 9.", "known_errors": "Cells' barriers scatter by a median 21% of their mean. A missed chain leaves a barrier too high, and a missed site too low. Searched twice as hard from another seed, 11 barriers under 2.8 eV moved by a mean of 7% (37% at worst). Higher ones are usually too high: 11 moved by a mean of 12% (39% at worst), mostly downwards. The RPA, at r²SCAN's structures, differed from 113 full shells' barriers by a mean of 4%, and VASP's r²SCAN from 14 barriers by 1%. In cells four times as large, 9 barriers at charge +1 moved by a mean of 1.4%, and 3 other saddles weren't found again. Real films have rarer and deeper traps, and other defects, than a few small cells do.", "film_alone": {"atoms_in_a_cell": {"O": 68, "Te": 34}, "density_g_per_cm3": 5.61, "r²SCAN_permittivity_at_Γ_as_a_median_of_three_cells": {"static": 24.56, "optical": 4.49}, "gap_at_Γ_eV": {"r²SCAN": 3.12, "r²SCAN+rVV10": 3.09, "PBEsol": 2.74, "HSE06": 3.91, "DD-PBE0": 4.42}}, "definitions": "A cell's barrier is the highest top on the lowest chain of hops found that takes the guest from its lowest site to a site at least 10 Å away, and counts from the lowest site. The search, in r²SCAN, pulled the guest from the low sites in many directions, ran elastic bands between some of them, converged the saddles that mattered, and relaxed to both sides of each. The other methods were run only at the first site and r²SCAN's one or two highest tops, so they can miss their own highest. It's that atom's own barrier, with no field and no other defect. The charge is the whole cell's, and the barrier has no correction for its images. The film's strain energy is that of its atoms as they stand, with the guest taken away, over the untouched film. Its lasting change compares the last site with the first, each emptied and relaxed. Two of the film's atoms count as bonded up to 0.33 Å over their covalent radii's sum, unless both are Si, Ge, B or P and they share two or more N, O or C neighbours. A bond is listed as broken or made only if their distance also changes by over 0.5 Å, and a metal's contacts with metals, Si or Ge aren't listed.", "mean_barrier_eV": {"r²SCAN": 1.89, "r²SCAN+rVV10": 1.88, "PBEsol": 1.69, "HSE06": 1.9, "DD-PBE0": 1.89}, "methods_spread_percent_of_r²SCAN's": 11, "methods_agree_on_the_cells'_order": true, "rates": {"about": "log₁₀ of the rate a second of such a move, from each method's mean barrier, with an assumed prefactor of 10¹³ a second, no field, and the film and the charge unchanged. An error of 0.2 eV is 1.5 powers of ten at 400 °C.", "100 °C": {"r²SCAN": -12.5, "r²SCAN+rVV10": -12.4, "PBEsol": -9.8, "HSE06": -12.7, "DD-PBE0": -12.5, "r²SCAN's_slowest_and_fastest_cells": [-14.0, -11.0]}, "400 °C": {"r²SCAN": -1.2, "r²SCAN+rVV10": -1.1, "PBEsol": 0.3, "HSE06": -1.2, "DD-PBE0": -1.2, "r²SCAN's_slowest_and_fastest_cells": [-2.0, -0.3]}}, "by_cell": {"cell 1": {"search": "189 pulls and 9 bands met 55 sites and 14 converged saddles, in 6,661 force calls, of which the last 3,835 gained little or nothing.", "barrier_eV": {"r²SCAN": 1.77, "r²SCAN+rVV10": 1.78, "PBEsol": 1.45, "HSE06": 1.71, "DD-PBE0": 1.7}, "r²SCAN": {"lowest_site": {"film's_bonds_changed": {"broken": {"Te–O": 2}}, "neighbours_Å": "O 2.44, O 2.58, O 2.71, O 2.82, O 2.85, O 2.86, O 2.95, Te 3.09, O 3.22, Te 3.48", "guest's_Bader_charge_e": 0.85, "cell's_moment_μB": 1.0, "film's_strain_energy_eV": 2.24, "atoms_within_3.6_Å_of_the_guest_xyz": "O 1.68 -0.16 1.76; O 1.54 2.04 0.36; O -2.34 -1.10 0.82; O -1.21 0.81 2.41; O -2.19 0.01 -1.83; O 2.32 0.33 -1.65; O 0.28 -2.51 1.52; Te -1.11 -1.48 -2.48; O 1.98 -2.23 -1.21; O 0.84 2.32 -2.24; Te -2.32 2.58 -0.19"}, "highest_top": {"distance_from_the_lowest_site_Å": 9.5, "film's_bonds_changed_since_then": {"broken": {"Te–O": 5}, "made": {"Te–O": 5}}, "neighbours_Å": "O 2.48, O 2.56, Te 2.93, O 2.99, O 3.02, O 3.03, Te 3.12, O 3.18, O 3.20", "guest's_Bader_charge_e": 0.85, "cell's_moment_μB": 1.0, "film's_strain_energy_eV": 3.49, "atoms_within_3.6_Å_of_the_guest_xyz": "O 0.14 -0.59 2.40; O 2.18 -0.73 -1.12; Te -1.28 1.56 -2.13; O -2.53 1.09 1.16; O -2.65 0.37 -1.40; O 2.10 1.96 -0.95; Te 2.19 -2.07 0.82; O -0.80 -0.34 -3.06; O 1.30 1.97 2.15; Te -1.64 -1.17 2.61; O 2.84 -0.33 1.84; O -0.65 -3.08 1.44"}, "hops": [{"top_eV": 1.56, "neighbours_at_the_top_Å": "O 2.35, O 2.44, O 2.71, O 2.79, Te 2.96, O 3.18", "next_site_eV": 0.77, "neighbours_there_Å": "O 2.43, O 2.56, O 2.62, O 2.88, O 2.96, Te 3.16, Te 3.16, O 3.22", "guest_moves_Å": 6.1, "film's_largest_move_Å": 0.7, "lesser_sites_passed": 2}, {"top_eV": 1.0, "neighbours_at_the_top_Å": "O 2.43, O 2.58, O 2.60, O 2.90, O 2.91, Te 3.19, Te 3.19, O 3.26, O 3.28", "next_site_eV": 0.6, "neighbours_there_Å": "O 2.45, O 2.57, O 2.59, O 2.92, O 2.96, Te 3.20, Te 3.23, O 3.26, O 3.27", "guest_moves_Å": 0.1, "film's_largest_move_Å": 0.7}, {"top_eV": 1.5, "neighbours_at_the_top_Å": "O 2.43, O 2.54, O 2.55, O 2.64, Te 2.99, O 3.27, O 3.29", "next_site_eV": 1.07, "neighbours_there_Å": "O 2.50, O 2.60, O 2.64, O 2.72, O 2.76, O 2.84, O 2.92, Te 3.06, O 3.11", "guest_moves_Å": 3.1, "film's_largest_move_Å": 1.3, "lesser_sites_passed": 1}, {"top_eV": 1.53, "neighbours_at_the_top_Å": "O 2.43, O 2.46, O 2.60, O 2.61, Te 3.00", "next_site_eV": 0.03, "neighbours_there_Å": "O 2.50, O 2.61, O 2.69, O 2.72, O 2.80, O 3.00, O 3.08", "guest_moves_Å": 0.9, "film's_largest_move_Å": 2.8}, {"top_eV": 1.77, "neighbours_at_the_top_Å": "O 2.48, O 2.56, Te 2.93, O 2.99, O 3.02, O 3.03, Te 3.12, O 3.18, O 3.20", "next_site_eV": 0.14, "neighbours_there_Å": "O 2.44, O 2.63, O 2.67, O 2.75, O 2.78, O 2.84, O 2.93, Te 3.11, Te 3.42", "guest_moves_Å": 5.4, "film's_largest_move_Å": 2.1, "lesser_sites_passed": 1}], "film's_bonds_changed_at_the_end": {"broken": {"Te–O": 1}, "made": {"Te–O": 2}}, "lasting_change_in_the_film_eV": 0.0}}, "cell 2": {"search": "128 pulls and 8 bands met 51 sites and 12 converged saddles, in 5,221 force calls, of which the last 3,834 gained little or nothing.", "barrier_eV": {"r²SCAN": 2.0, "r²SCAN+rVV10": 1.98, "PBEsol": 1.93, "HSE06": 2.09, "DD-PBE0": 2.08}, "r²SCAN": {"lowest_site": {"film's_bonds_changed": {"broken": {"Te–O": 2}, "made": {"Te–O": 1}}, "neighbours_Å": "O 2.58, O 2.65, O 2.70, O 2.71, O 2.87, O 3.04, O 3.13, Te 3.37", "guest's_Bader_charge_e": 0.86, "cell's_moment_μB": 1.0, "film's_strain_energy_eV": 1.95, "atoms_within_3.6_Å_of_the_guest_xyz": "O 0.84 -2.27 0.90; O 2.45 -0.27 0.96; O -1.12 -0.13 -2.45; O -0.99 2.33 0.97; O 1.48 -0.98 -2.25; O -2.23 0.25 2.05; O -0.75 2.49 -1.74; Te -3.24 -0.08 -0.91; Te 0.91 1.82 -2.87"}, "highest_top": {"distance_from_the_lowest_site_Å": 3.3, "film's_bonds_changed_since_then": "none", "neighbours_Å": "O 2.36, O 2.42, O 2.48, O 2.61, O 2.67, O 2.95", "guest's_Bader_charge_e": 0.82, "cell's_moment_μB": 1.0, "film's_strain_energy_eV": 2.77, "atoms_within_3.6_Å_of_the_guest_xyz": "O -1.45 -1.81 -0.41; O 1.04 1.37 1.70; O 2.45 -0.41 0.06; O 0.75 -1.36 -2.10; O -2.27 0.91 -1.09; O -2.13 1.46 1.42; Te -1.64 2.62 -0.14; Te 2.63 1.67 0.86; Te -3.20 -0.53 -0.11; Te 2.57 -1.12 -1.66; Te -0.44 -3.00 -1.46; O 1.17 -3.15 -0.36; O 2.38 0.62 -2.45"}, "hops": [{"top_eV": 2.0, "neighbours_at_the_top_Å": "O 2.36, O 2.42, O 2.48, O 2.61, O 2.67, O 2.95", "next_site_eV": 0.98, "neighbours_there_Å": "O 2.52, O 2.52, O 2.60, O 2.68, O 2.82, O 2.96, Te 3.08, Te 3.20", "guest_moves_Å": 5.9, "film's_largest_move_Å": 0.5}, {"top_eV": 1.86, "neighbours_at_the_top_Å": "O 2.34, O 2.47, O 2.52, O 2.52, O 2.79, O 3.22", "next_site_eV": 0.76, "neighbours_there_Å": "O 2.60, O 2.60, O 2.68, O 2.69, O 2.69, O 2.85, O 2.88, O 3.14, O 3.20", "guest_moves_Å": 3.3, "film's_largest_move_Å": 1.8, "lesser_sites_passed": 2}, {"top_eV": 1.47, "neighbours_at_the_top_Å": "O 2.54, O 2.59, O 2.59, O 2.78, O 2.97, Te 3.04, O 3.22", "next_site_eV": 1.47, "neighbours_there_Å": "O 2.51, O 2.57, O 2.62, O 2.82, O 2.86, Te 3.07", "guest_moves_Å": 2.9, "film's_largest_move_Å": 1.4}], "film's_bonds_changed_at_the_end": {"broken": {"Te–O": 3}, "made": {"Te–O": 5}}, "lasting_change_in_the_film_eV": 0.44}}}, "doubts": ["Some of these results are doubtful; see the notes after them."], "notes_on_the_results": {"doubts": ["At the lowest site in cell 1, in PBEsol, an electron lies in the film, away from the guest.", "At the lowest site in cell 1, in r²SCAN, r²SCAN+rVV10, HSE06 and DD-PBE0, much of the spin lies in the film, away from the guest.", "At the highest top in cell 1, in r²SCAN, r²SCAN+rVV10, PBEsol, HSE06 and DD-PBE0, much of the spin lies in the film, away from the guest.", "In cell 1 the guest leaves the film damaged, so a lower way probably exists, which may be a collective one.", "At the lowest site in cell 2, in PBEsol, an electron lies in the film, away from the guest.", "At the lowest site in cell 2, in r²SCAN, r²SCAN+rVV10, HSE06 and DD-PBE0, much of the spin lies in the film, away from the guest.", "At the highest top in cell 2, in r²SCAN, r²SCAN+rVV10 and PBEsol, an electron lies in the film, away from the guest.", "At the highest top in cell 2, in HSE06 and DD-PBE0, much of the spin lies in the film, away from the guest."]}, "run_times": ["further relaxations at one charge, in r²SCAN at the searches' cutoff, in our DFT code, 2 runs (103 atoms): 111 to 138 s each on one H100.", "a stretch of the search for hops, in r²SCAN at the searches' cutoff, in our DFT code, 2 runs (103 atoms): 959 to 1,201 s each on one H100.", "single points in r²SCAN, with the search for lower states, in our DFT code, 7 runs (102 to 103 atoms): 71 to 1,031 s each on 8 vCPUs (AMD EPYC, Intel Xeon).", "single points in r²SCAN, then r²SCAN+rVV10, then PBEsol, with the search for lower states, in our DFT code, 5 runs (103 atoms): 246 to 485 s each on 8 vCPUs (AMD EPYC, Intel Xeon).", "single points in HSE06, then DD-PBE0, with the search for lower states, in our DFT code, 5 runs (103 atoms): 29 to 38 s each on one H100.", "relaxations of the film with the guest taken out, in r²SCAN at the searches' cutoff, in our DFT code, 2 runs (102 atoms): 1,269 to 1,629 s each on 4 vCPUs (Intel Xeon)."]}